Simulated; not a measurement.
{"formula": "MnAl2SeS3", "space_group": "P1", "property": "dielectric response", "method": {"name": "r²SCAN finite displacements for the vibrations and the Born charges, by forces and Berry phases, and HSE06 perturbation theory for the electronic permittivity, at 0 K, in its magnetic order", "program": "dft", "known_error": "In our tests of this method on magnetic insulators in which HSE06 gave a value, most of them with a U, the electronic permittivity was typically 5% from the measured one (12 crystals, whose mean errors reached 10%), and the static one typically 7% (15, many measured at room temperature, whose mean errors reached 21%)."}, "notes": ["Perturbation theory here doesn't take r²SCAN with spin, so the electronic permittivity is HSE06's, on the same structure.", "The indices and the reflectance, at normal incidence, hold well below the gap and above the vibrations, and the polarisability is by Clausius and Mossotti's relation. A single permittivity is a mean over directions, and the single index and the reflectance follow from the mean electronic permittivity. The principal indices are listed lowest first, and the birefringence is their spread.", "Tensors have x along a and y in the plane of a and b, and a Born tensor is that of the atom at its site's listed position, with a row for each direction of the field. An element's sites are numbered in the structure's order.", "The listed frequencies are harmonic, at Γ and transverse, with each degenerate set given once. Stability away from Γ wasn't calculated.", "The static permittivity is for a cell that keeps its shape, so it leaves out any part from a piezoelectric strain.", "The remaining notes are on the crystal's structure and ground state.", "r²SCAN can choose the wrong magnetic order, or give one to a crystal that really has none."], "caution": "The crystal's structure or ground state is in some doubt; see the notes after the results.", "structure": {"cell": {"a": 5.494, "b": 5.559, "c": 6.439, "alpha": 114.6, "beta": 114.72, "gamma": 90.59}, "sites": [["Mn", "1a", 0, 0, 0], ["Al", "1a", 0.2317, 0.7437, 0.4864], ["Al", "1a", 0.4859, 0.5074, 0.9936], ["Se", "1a", 0.5993, 0.1332, 0.7198], ["S", "1a", 0.1279, 0.6185, 0.7367], ["S", "1a", 0.3711, 0.4015, 0.2495], ["S", "1a", 0.8603, 0.8577, 0.2496]], "relaxed_in": "r²SCAN", "starting_structure": "a calculated one from the Open Quantum Materials Database"}, "values": {"static_permittivity": 7.23, "electronic_permittivity": 4.69, "ionic_permittivity": 2.54, "refractive_index": 2.17, "principal_refractive_indices": [2.157, 2.163, 2.176], "birefringence": 0.019, "reflectance_below_the_gap": 0.136, "electronic_polarisability_Å3_per_formula_unit": 20.8, "static_permittivity_tensor": [[7.13, -0.11, 0.1], [-0.11, 7.16, 0.16], [0.1, 0.16, 7.41]], "electronic_permittivity_tensor": [[4.68, -0.02, 0], [-0.02, 4.71, 0.03], [0, 0.03, 4.68]], "born_charges_e": [{"site": "Mn", "mean": 1.92, "tensor": [[2.02, -0.2, 0.03], [0.19, 2.12, -0.03], [0.04, -0.04, 1.62]]}, {"site": "Al1", "mean": 2.56, "tensor": [[2.31, -0.06, 0], [0.08, 2.34, 0.01], [0.03, 0.04, 3.02]]}, {"site": "Al2", "mean": 2.6, "tensor": [[2.74, 0.34, -0.02], [-0.39, 2.71, 0.03], [-0.06, 0.05, 2.35]]}, {"site": "Se", "mean": -1.58, "tensor": [[-1.49, 0.34, -0.36], [0.4, -1.69, -0.42], [-0.3, -0.42, -1.56]]}, {"site": "S1", "mean": -1.83, "tensor": [[-1.76, 0.35, 0.36], [0.4, -1.94, 0.51], [0.29, 0.47, -1.8]]}, {"site": "S2", "mean": -1.84, "tensor": [[-1.89, -0.39, 0.49], [-0.33, -1.8, -0.37], [0.52, -0.33, -1.81]]}, {"site": "S3", "mean": -1.83, "tensor": [[-1.94, -0.39, -0.49], [-0.35, -1.74, 0.26], [-0.52, 0.23, -1.82]]}], "infrared_active_frequencies_cm-1": [96, 112, 123, 162, 168, 186, 201, 217, 276, 282, 305, 308, 385, 391, 420, 427, 431, 436], "permittivity_that_each_adds": [0.09, 0.11, 0.01, 0.07, 0.07, 0.09, 0.09, 0.21, 0.15, 0.05, 0.04, 0.24, 0.13, 0.27, 0.24, 0.07, 0.37, 0.24], "other_optical_frequencies_cm-1": [], "highest_polar_longitudinal_frequency_cm-1": 493}, "ground_state": {"method": "r²SCAN", "program": "dft", "energy_above_hull_meV_per_atom": 4, "magnetic_order": "antiferromagnetic"}, "notes_on_the_results": {"notes": ["Of the 2.54 that the ions add to the mean permittivity, 0.37 comes from the vibration at 431 cm⁻¹ (kinetic energy 54% Al and 45% S), 0.27 from that at 391 cm⁻¹ (57% S and 40% Al) and 0.24 from that at 436 cm⁻¹ (63% Al and 37% S). The lowest vibration that adds 0.1 or more is at 112 cm⁻¹ (49% S, 29% Mn and 14% Se), and adds 0.11. The polar vibrations' mean frequency, weighted by what each adds and taken over inverse squares, is 258 cm⁻¹. That leaves out those under 112 cm⁻¹, which together add only 0.09.", "The lowest optical vibration's kinetic energy is 38% Se, 29% Mn and 26% S, and the highest one's 63% Al and 37% S.", "For comparison, the crystal was relaxed again and calculated wholly in PBEsol, with a U of 3.9 eV on Mn. Its volume there is 1.3% smaller. Its gap on the k-mesh is then 2.77 eV. That gives a mean electronic permittivity of 5.34 and a static one of 7.93, with the lowest vibration at 90 cm⁻¹. That relaxation, and any run in PBEsol with phonons or Berry phases, count in this record's times, but not in its values.", "The remaining notes are on the crystal's structure and ground state.", "Without a U, the gap in r²SCAN of a compound with moments on an open d shell can be several times too narrow."]}, "run_times": {"this_property": ["r²SCAN finite-difference Γ-point phonons with their ground state (14 atoms, 60 k-points, spin-polarised): 11 min on 16 vCPUs (Intel Xeon).", "r²SCAN single point with Berry-phase polarisation, 43 runs (14 atoms, 90 k-points, spin-polarised): 10 to 66 s each on 16 vCPUs, summing to 19 min.", "HSE06 single point (14 atoms, 18 k-points, spin-polarised): 38 s on 16 vCPUs (Intel Xeon).", "HSE06 DFPT permittivity and Born charges with their ground state (14 atoms, 18 k-points, further k-points of its own for the field's response, spin-polarised): 8.8 min on 32 vCPUs (Intel Xeon).", "PBEsol+U single point (14 atoms, 32 k-points, spin-polarised): 15 s on 4 vCPUs (AMD EPYC).", "PBEsol+U single point (14 atoms, 140 k-points, spin-polarised): 17 s on 16 vCPUs (AMD EPYC).", "PBEsol+U relaxation (14 atoms, 32 k-points, spin-polarised, 6 steps): 13 s on 16 vCPUs (AMD EPYC).", "PBEsol+U single point with band energies, 2 runs (14 atoms, 140 k-points, spin-polarised): 19 s (bands at 29 k-points) and 26 s (bands at 101 k-points) on 16 vCPUs (AMD EPYC).", "PBEsol+U DFPT Γ-point phonons, permittivity and Born charges with their ground state (14 atoms, 60 k-points, further k-points of its own for the field's response, spin-polarised): 2.3 min on 16 vCPUs (Intel Xeon).", "Together these used 14 vCPU-hours."]}}